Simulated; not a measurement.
{"formula": "Ba2LaAuO6", "space_group": "Fm-3m", "property": "Seebeck coefficient against doping and temperature", "of": {"carriers": "holes"}, "method": {"name": "Boltzmann equation at a constant relaxation time, on r²SCAN's bands with spin–orbit coupling", "program": "The DFT code and BoltzTraP2 26.3.1", "known_error": "In our only tests with gaps over 1 eV in r²SCAN, on three oxides and TiCoSb, whose gaps reach 2.2 eV, it fell short of all 14 measured coefficients, typically by a third."}, "notes": ["BoltzTraP2 interpolated the bands from 128 k-points that symmetry leaves distinct, and misses further points near the edges by about 1 meV.", "Each mass is that of one parabolic band with as many holes and the same conductivity or Seebeck coefficient.", "While one sign of carrier conducts, the coefficient depends on how the relaxation time changes with energy, and not on its length. The second set of values has scattering in proportion to the density of states, which in doped crystals missed measurements by more, nearly always falling short, and sometimes had the wrong sign.", "Doping only moves the Fermi level in the static crystal's bands, which is crude at 10²¹ per cm³. Phonon drag and polarons are left out, and whether the crystal can be so doped or so heated isn't calculated.", "The remaining notes are on the crystal's structure and ground state.", "In our tests on compounds of Rh, Ir, Pd, Pt or Au with oxygen or a halogen, the gap in r²SCAN was typically 30 to 50% narrower than HSE06's, which may itself be too wide."], "caution": "Some of these results are doubtful; see the notes after them.", "structure": {"cell": {"a": 8.601}, "sites": [["Ba", "8c", 0.25, 0.25, 0.25], ["La", "4a", 0, 0, 0], ["Au", "4b", 0.5, 0.5, 0.5], ["O", "24e", 0.2683, 0, 0]], "relaxed_in": "r²SCAN", "starting_structure": "a calculated one from the Open Quantum Materials Database"}, "values": {"net_doping_per_cm3": [1e+18, 1e+19, 1e+20, 1e+21], "seebeck_coefficient_microvolt_per_K": {"300 K": [714, 516, 319, 136], "600 K": [788, 590, 392, 197], "900 K": [834, 636, 438, 242]}, "seebeck_coefficient_with_scattering_by_density_of_states_microvolt_per_K": {"300 K": [653, 455, 260, 85], "600 K": [745, 547, 350, 161], "900 K": [797, 599, 401, 208]}, "conductivity_over_relaxation_time_1e18_per_ohm_m_s": {"300 K": [0.0081, 0.081, 0.8, 6.9], "600 K": [0.0056, 0.056, 0.55, 5.0], "900 K": [0.0042, 0.042, 0.42, 3.9]}, "fermi_level_below_the_valence_band_top_eV": {"300 K": [-0.15, -0.09, -0.03, 0.04], "600 K": [-0.37, -0.25, -0.13, 0.0], "900 K": [-0.6, -0.43, -0.25, -0.06]}, "conductivity_mass_in_electron_masses": {"300 K": [3.5, 3.5, 3.5, 4.1], "600 K": [5.1, 5.1, 5.1, 5.6], "900 K": [6.6, 6.6, 6.7, 7.1]}, "seebeck_mass_in_electron_masses": {"300 K": [5.5, 5.5, 5.5, 5.3], "600 K": [4.9, 4.9, 4.9, 4.7], "900 K": [4.7, 4.7, 4.6, 4.6]}, "highest_power_factor_over_relaxation_time_1e10_W_per_m_K2_s": {"300 K": 13, "600 K": 19, "900 K": 23}, "doping_at_that_power_factor_per_cm3": {"300 K": 7e+20, "600 K": 1e+21, "900 K": 1e+21}, "seebeck_coefficient_at_that_power_factor_microvolt_per_K": {"300 K": 168, "600 K": 197, "900 K": 242}, "gap_of_these_bands_eV": 2.25}, "ground_state": {"method": "r²SCAN", "program": "dft", "energy_above_hull_meV_per_atom": 14, "magnetic_order": "none"}, "notes_on_the_results": {"notes": ["The bands have a gap of 2.25 eV, against a gap of 2.33 eV without spin–orbit coupling. r²SCAN puts empty f bands too low and filled ones too high, so these results would be unreliable if the narrow f bands of La lay near a band edge, which this calculation doesn't tell.", "Within 0.3 eV of their top, the valence bands have maxima at X (3 valleys), at Γ (one valley, shared by 2 bands, 0.26 eV lower), at Γ (one valley, 0.28 eV lower) and at a point near k = (0.45, 0, 0) (6 valleys, 0.28 eV lower). Here k is in the reciprocal axes of the conventional cell. Valleys with a barrier of under 15 meV between them count as one.", "The highest power factor is sought among the dopings of 10¹⁷ to 10²¹ per cm³ that give the coefficient the carriers' own sign, and leave the Fermi level within 0.5 eV of the gap. At 600 and 900 K it is still rising at one of those limits."]}, "run_times": {"this_property": ["r²SCAN+SOC single point with band energies, 2 runs (10 atoms, 4×4×4 k-mesh): 15 s (bands at 11 k-points) and 18 s (bands at 16 k-points) on 4 vCPUs (Intel Xeon).", "r²SCAN+SOC single point with band energies, 2 runs (10 atoms, 4×4×4 k-mesh): 10 s (bands at 74 k-points) and 11 s (bands at 59 k-points) on 16 vCPUs (AMD EPYC).", "BoltzTraP2, band interpolation and Boltzmann transport (10 atoms, 12 bands, 128 irreducible k-points): 9 s on 4 vCPUs (AMD EPYC).", "BoltzTraP2, band interpolation and search for valleys (10 atoms, 12 bands, 128 irreducible k-points): 9 s on 4 vCPUs (AMD EPYC).", "Together these used 9.0 vCPU-minutes."]}}